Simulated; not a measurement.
{"formula": "Ag3P11", "space_group": "Cm", "property": "dielectric response", "method": {"name": "r²SCAN perturbation theory, at 0 K", "program": "dft"}, "notes": ["In our tests on crystals that have gaps under 1.5 eV and no Pb or Bi, the electronic permittivity was up to 40% off.", "The indices and the reflectance, at normal incidence, hold well below the gap and above the vibrations, and the polarisability is by Clausius and Mossotti's relation. A single permittivity is a mean over directions, and the single index and the reflectance follow from the mean electronic permittivity. The principal indices are listed lowest first, and the birefringence is their spread.", "Tensors have x along a and y in the plane of a and b, and a Born tensor is that of the atom at its site's listed position, with a row for each direction of the field. An element's sites are numbered in the structure's order.", "The listed frequencies are harmonic, at Γ and transverse, with each degenerate set given once. Stability away from Γ wasn't calculated.", "The static permittivity is for a cell that keeps its shape, so it leaves out any part from a piezoelectric strain."], "caution": "Some of these results are doubtful; see the notes after them.", "structure": {"cell": {"a": 13.049, "b": 7.587, "c": 6.637, "beta": 118.92}, "sites": [["Ag", "2a", 0, 0, 0], ["Ag", "2a", 0.2921, 0, 0.0269], ["Ag", "2a", 0.589, 0, 0.7982], ["P", "2a", 0.0832, 0, 0.7245], ["P", "2a", 0.4917, 0, 0.0485], ["P", "2a", 0.8104, 0, 0.0399], ["P", "4b", 0.0209, 0.2443, 0.5272], ["P", "4b", 0.0802, 0.2713, 0.2622], ["P", "4b", 0.2627, 0.3507, 0.498], ["P", "4b", 0.3333, 0.2775, 0.2676]], "relaxed_in": "r²SCAN", "starting_structure": "a measured one from the Crystallography Open Database"}, "values": {"static_permittivity": 11.0, "electronic_permittivity": 10.5, "ionic_permittivity": 0.45, "refractive_index": 3.25, "principal_refractive_indices": [3.169, 3.265, 3.3], "birefringence": 0.131, "reflectance_below_the_gap": 0.28, "electronic_polarisability_Å3_per_formula_unit": 52.2, "static_permittivity_tensor": [[11.4, 0, 0.1], [0, 11.1, 0], [0.1, 0, 10.5]], "electronic_permittivity_tensor": [[10.9, 0, 0.1], [0, 10.7, 0], [0.1, 0, 10.0]], "born_charges_e": [{"site": "Ag1", "mean": 0.67, "tensor": [[0.84, 0, -0.21], [0, 0.53, 0], [-0.09, 0, 0.64]]}, {"site": "Ag2", "mean": 0.64, "tensor": [[0.72, 0, 0.15], [0, 0.59, 0], [0.06, 0, 0.61]]}, {"site": "Ag3", "mean": 0.45, "tensor": [[0.5, 0, -0.06], [0, 0.26, 0], [0.19, 0, 0.59]]}, {"site": "P1", "mean": -0.72, "tensor": [[-1.0, 0, 0.16], [0, -0.95, 0], [0.16, 0, -0.21]]}, {"site": "P2", "mean": -0.86, "tensor": [[-1.17, 0, 0.17], [0, -0.82, 0], [-0.07, 0, -0.58]]}, {"site": "P3", "mean": -0.87, "tensor": [[-1.13, 0, -0.3], [0, -0.88, 0], [0.1, 0, -0.61]]}, {"site": "P4", "mean": 0.01, "tensor": [[-0.16, 0.38, -0.1], [-0.04, 0.33, -0.27], [-0.09, -0.28, -0.14]]}, {"site": "P5", "mean": 0.18, "tensor": [[0.28, 0.41, -0.02], [0.37, 0.52, -0.44], [-0.28, -0.29, -0.27]]}, {"site": "P6", "mean": -0.03, "tensor": [[0.08, 0.08, 0.11], [0.04, -0.56, 0.69], [0.03, 0.09, 0.39]]}, {"site": "P7", "mean": 0.19, "tensor": [[0.43, -0.18, 0.05], [-0.35, 0.34, -0.52], [0.16, -0.3, -0.2]]}], "infrared_active_frequencies_cm-1": [52, 55, 70, 80, 80, 87, 97, 99, 115, 127, 130, 158, 167, 201, 201, 242, 245, 256, 260, 265, 281, 285, 298, 353, 364, 388, 390, 394, 402, 411, 428, 428, 432, 439, 442, 442, 460, 465, 482], "permittivity_that_each_adds": [0.04, 0.05, 0.0, 0.0, 0.0, 0.01, 0.0, 0.0, 0.04, 0.04, 0.0, 0.0, 0.0, 0.01, 0.01, 0.01, 0.03, 0.0, 0.02, 0.03, 0.01, 0.04, 0.0, 0.0, 0.0, 0.0, 0.0, 0.0, 0.0, 0.01, 0.0, 0.0, 0.02, 0.0, 0.02, 0.0, 0.01, 0.0, 0.0], "other_optical_frequencies_cm-1": [], "highest_polar_longitudinal_frequency_cm-1": 482}, "ground_state": {"method": "r²SCAN", "program": "dft", "energy_above_hull_meV_per_atom": 0, "magnetic_order": "none"}, "notes_on_the_results": {"notes": ["The k-mesh may be coarse for the vibrations. It wasn't refined further, since a small error in their forces would change the static permittivity by under 4%.", "The least direct gap is only 1.39 eV in r²SCAN, whose gaps are usually too narrow, so the electronic permittivity and the figures that follow from it may be too large. In our tests r²SCAN's ε∞ was 7% above measurement in GaAs, but 29% in Cu₂O, whose band edge has d states.", "Of the 0.45 that the ions add to the mean permittivity, 0.05 comes from the vibration at 55 cm⁻¹ (kinetic energy 88% Ag and 12% P), 0.04 from that at 285 cm⁻¹ (98% P) and 0.04 from that at 52 cm⁻¹ (90% Ag and 10% P). The polar vibrations' mean frequency, weighted by what each adds and taken over inverse squares, is 100 cm⁻¹.", "The lowest optical vibration's kinetic energy is 90% Ag and 10% P, and the highest one's 100% P.", "The remaining notes are on the crystal's structure and ground state.", "At its size, the gap in r²SCAN is typically 20 to 40% too narrow, by our tests, and can be under half the real one."], "on_the_method": {"known_error": "In our tests against measurements, in r²SCAN, electronic permittivities over 5, in transition metals' compounds, were typically 16% too high (12 crystals), and static ones under 20 in those compounds were 13% off (10, mostly measured at room temperature)."}}, "run_times": {"this_property": ["r²SCAN DFPT Γ-point phonons, permittivity and Born charges with their ground state (14 atoms, 75 k-points, further k-points of its own for the field's response): 99 s on 16 vCPUs (AMD EPYC)."]}}